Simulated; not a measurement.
{"formula": "Li2CeAgBi2", "space_group": "P-3m1", "property": "electric field gradients and quadrupole couplings", "method": {"name": "r²SCAN", "program": "dft", "known_error": "In our tests on 74 crystals, none a known magnet or with a U, 83 quadrupole couplings lay typically 10% from the measured ones, but small ones can be far off, and in four salts with nearly degenerate d orbitals Fe's Mössbauer splittings were mostly 1.6 to 3 times too large."}, "notes": ["The gradients are for atoms at rest. Vzz is the tensor's principal value of largest size. A coupling is the size of eQVzz/h, for the isotope's tabulated quadrupole moment Q (Stone, IAEA, INDC(NDS)-0833, 2021, and for Bi arXiv:2503.19488). The gradients are calculated with harder PAW data than usual, which can change the gradients at elements other than Bi by about a tenth.", "Spin–orbit coupling is left out, which can move the gradients at and beside Ce and Bi. In our tests it moved some heavy elements' by next to nothing, and Bi's in Bi₂Se₃ by over half.", "The gradients are those of the magnetic state, whose order, uneven filling of the orbitals or slight distortion can give a site a gradient or an asymmetry that the structure's symmetry forbids. Where it makes a site's atoms differ, the largest is given. An NQR line leaves out the hyperfine field of that order, which would split it.", "The remaining notes are on the crystal's structure and ground state.", "r²SCAN leaves the 4f electron of trivalent Ce at the Fermi level, which can make an insulator a metal. A partly filled 4f shell has several states in r²SCAN, and a calculation can end in one that is up to 0.1 eV per atom above the lowest.", "The ground state leaves out spin–orbit coupling, which may narrow or close its gap.", "In our tests on intermetallic compounds and pnictides of trivalent Ce, HSE06 narrowed the gap in over a third, and widened it in most others. So the gap in r²SCAN can be too wide as well as too narrow.", "r²SCAN can choose the wrong magnetic order, or give one to a crystal that really has none."], "structure": {"cell": {"a": 4.723, "c": 7.458}, "sites": [["Li", "2d", "1/3", "2/3", 0.3636], ["Ce", "1a", 0, 0, 0], ["Ag", "1b", 0, 0, 0.5], ["Bi", "2d", "1/3", "2/3", 0.7509]], "relaxed_in": "r²SCAN", "starting_structure": "a calculated one, made by putting other elements into a structure from the Materials Project or the Crystallography Open Database and relaxing it with the learned potential PET-OMat"}, "values": {"sites": {"Li": {"Vzz_1e21_V_per_m2": 0.017, "asymmetry": 0.01, "isotope": "7Li", "quadrupole_coupling_size_MHz": 0.017, "highest_NQR_line_MHz": 0.008}, "Ce": {"Vzz_1e21_V_per_m2": null}, "Ag": {"Vzz_1e21_V_per_m2": -0.98, "asymmetry": 0.0}, "Bi": {"Vzz_1e21_V_per_m2": 4.97, "asymmetry": 0.02, "Vzz_axis": "along c (towards a neighbouring Li)", "isotope": "209Bi", "quadrupole_coupling_size_MHz": 50.7, "highest_NQR_line_MHz": 8.45}}}, "ground_state": {"method": "r²SCAN", "program": "dft", "energy_above_hull_meV_per_atom": 25, "magnetic_order": "antiferromagnetic"}, "notes_on_the_results": {"notes": ["In 10²¹ V/m², Vzz comes out as −1.88 (asymmetry 0.06) at Ce. That isn't given as a value, since the f shell may be partly filled, and this calculation can't be relied on for which of its orbitals are filled.", "By Löwdin's projections, Bi's p orbital along the axis of Vzz holds 1.39 electrons, and the two across it 1.40 each on average. These counts move charge from anions to cations, so they compare only between sites with like neighbours, and to about 0.03 electron. In our tests an imbalance of under 0.2 electron followed the gradient poorly."]}, "run_times": {"this_property": ["r²SCAN single point with electric field gradients (12 atoms, 378 k-points, spin-polarised, 800 eV cutoff): 1.8 min on 16 vCPUs (AMD EPYC).", "r²SCAN single point (12 atoms, 378 k-points, spin-polarised): 2.6 min on 16 vCPUs (AMD EPYC).", "Together these used 70 vCPU-minutes."]}}